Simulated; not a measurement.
{"formula": "Ta3MnFe2", "space_group": "Cmmm", "property": "Bader charges", "method": {"name": "r²SCAN, with Bader's analysis of the density", "program": "our DFT code", "known_error": "In our tests on over 100 crystals, our DFT code's and VASP's mean charges of an element differed by 0.01 e in the median, and by about 0.3 e at most, in perchlorates, where our DFT code's match a calculation with all the electrons."}, "notes": ["Sites are numbered by element in the order of the structure's list, and are given only where an element's atoms differ by 0.05 e or more.", "A Bader charge is not an oxidation state: in a salt it's usually smaller, and in an alloy it also counts how the atoms share the space.", "Our own script averages the atoms' charges, and gives any maximum of the density on a bond between two like atoms of a non-metal or metalloid to those atoms.", "Electrons between the atoms, as in an electride, count as an atom's unless the density has a maximum there.", "The values leave out spin–orbit coupling.", "The remaining notes are on the crystal's structure and ground state.", "r²SCAN puts the magnetic metals Cr, Fe and Co too low in energy beside many of their compounds, so one that has been made can seem unstable, most of all where that element is among its competing phases.", "r²SCAN can give a metal moments that are too large, or that the real one lacks, and can choose the wrong order."], "values": {"mean_charges_e": {"Ta": 0.79, "Mn": -0.75, "Fe": -0.82}, "charges_of_unlike_sites_e": {"Fe1": -0.75, "Fe2": -0.88, "Fe3": -0.82}, "mean_basin_volumes_Å3": {"Ta": 14.6, "Mn": 13.9, "Fe": 13.9}}, "structure": {"cell": {"a": 4.328, "b": 12.975, "c": 6.089}, "sites": [["Ta", "4k", 0, 0, 0.2496], ["Ta", "8n", 0, 0.333, 0.2491], ["Mn", "4i", 0, 0.167, 0], ["Fe", "2b", 0.5, 0, 0], ["Fe", "2c", 0.5, 0, 0.5], ["Fe", "4j", 0, 0.1668, 0.5]], "relaxed_in": "r²SCAN", "starting_structure": "a calculated one from the Alexandria database"}, "ground_state": {"method": "r²SCAN", "program": "our DFT code", "energy_above_hull_meV_per_atom": 44, "magnetic_order": "ferromagnetic"}, "run_times": {"this_property": ["Our DFT code, r²SCAN single point with Bader charges (12 atoms, 560 k-points, spin-polarised): 77 s on 16 vCPUs (Intel Xeon)."]}}